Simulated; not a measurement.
{"formula": "Rb2KAg3Bi2", "space_group": "R-3m", "property": "relaxed structure and formation energy", "method": {"name": "r²SCAN+rVV10", "program": "our DFT code"}, "notes": ["A learned potential took the relaxation's first steps, and DFT finished it. No distortion of lower symmetry was looked for, except any that an order of spins or orbitals brings, so the crystal may be unstable against one.", "The values with spin–orbit coupling rest on a further run, with no atom moved. All the others leave it out. In our tests on six compounds, our DFT code and VASP differed by 0.01 eV per atom on average in the coupling's effect on the formation energy.", "The hull is built from a list of measured and predicted phases of these elements, in the same method. Most of those were relaxed by a learned potential and then loosely by DFT, which in a few left the potential's cell as it was.", "In our tests the cohesive energies of 22 transition metals missed by 0.4 eV per atom on average, and a compound carries its elements' errors in proportion.", "Without spin–orbit coupling, which lowers free atoms of Tl, Pb, Bi and Po, the cohesive energy is too high.", "The formation energy is relative to bcc Rb, bcc K, fcc Ag and rhombohedral Bi.", "Our list of phases has no other structure of this formula, so none was compared.", "The gap in r²SCAN+rVV10 is typically 20 to 30% too narrow, by our tests.", "With spin–orbit coupling a gap in r²SCAN+rVV10 is usually too narrow, so it needn't be nearer the real one than the gap without."], "values": {"formation_energy_eV_per_atom": -0.289, "energy_above_hull_meV_per_atom": 29, "cohesive_energy_eV_per_atom": 2.44, "band_gap_eV": 1.3, "gap_is_direct": false, "least_direct_gap_eV": 1.5, "density_g_per_cm3": 5.95, "volume_Å3_per_atom": 33.21, "magnetic_order": "none", "formation_energy_with_spin_orbit_eV_per_atom": -0.276, "band_gap_with_spin_orbit_eV": 1.06, "least_direct_gap_with_spin_orbit_eV": 1.21, "dimensions_of_bonding": 3, "is_polar": false, "nearest_neighbours_Å": {"Ag–Bi": 2.8, "Rb–Bi": 3.63, "K–Bi": 4.03}, "neighbours": {"Rb": "4 Bi (1 at 3.63 and 3 at 3.65 Å), 6 Ag at 3.70 Å, 1 Rb at 3.86 Å and 3 K at 4.12 Å", "K": "6 Bi at 4.03 Å, 6 Rb at 4.12 Å and 6 Ag at 4.25 Å", "Ag": "2 Bi at 2.80 Å (180° apart), 4 Ag at 3.16 Å, 4 Rb at 3.70 Å and 2 K at 4.25 Å", "Bi": "3 Ag at 2.80 Å, 4 Rb (1 at 3.63 and 3 at 3.65 Å) and 3 K at 4.03 Å"}, "lowest_mixture_of_other_formulas": [{"formula": "RbK2Ag3Bi2", "space_group": "R-3m", "share_of_atoms": 0.5, "formation_energy_eV_per_atom": -0.322, "structure_is_from": "OQMD"}, {"formula": "Rb2AgBi", "space_group": "Cmcm", "share_of_atoms": 0.25, "formation_energy_eV_per_atom": -0.386, "structure_is_by_analogy": true}, {"formula": "RbBi", "space_group": "P2_1/c", "share_of_atoms": 0.125, "formation_energy_eV_per_atom": -0.483, "structure_is_from": "the Materials Project"}, {"formula": "Ag", "share_of_atoms": 0.125}], "energy_above_that_mixture_meV_per_atom": 29}, "structure": {"cell": {"a": 6.319, "c": 23.05}, "sites": [["Rb", "6c", 0, 0, 0.4162], ["K", "3a", 0, 0, 0], ["Ag", "9d", 0.5, 0, 0.5], ["Bi", "6c", 0, 0, 0.2587]], "relaxed_in": "r²SCAN+rVV10", "before_relaxation": {"source": "a calculated one from the Open Quantum Materials Database", "space_group": "R-3m", "cell": {"a": 6.471, "c": 23.385}, "sites": [["Rb", "6c", 0, 0, 0.4156], ["K", "3a", 0, 0, 0], ["Ag", "9d", 0.5, 0, 0.5], ["Bi", "6c", 0, 0, 0.2578]]}}, "notes_on_the_results": {"notes": ["No moments survive from a start with parallel spins.", "The band gap is indirect, from a point near k = (0.19, 0.38, 1.07) to the zone-boundary point k = (0, 0, 1.5). The least direct gap lies at the zone-boundary point k = (0, 0, 1.5). Here k is in the reciprocal axes of the conventional cell."], "on_the_method": {"known_error": "On compounds with a large volume per atom in our tests, it missed measured formation enthalpies by 0.06 eV per atom and volumes by 1.7% on average. Its competing phases and elements may have used any of our builds. Put on one zero, their energies agreed within 0.13 meV per atom in nine of ten, but about one magnetic run in fifty ended in another state."}}, "run_times": {"relaxation_and_ground_state": ["The learned potential PET-MAD, first guess at the structure, which DFT may not use (8 atoms): 13 s on 4 vCPUs (AMD EPYC).", "Our DFT code, r²SCAN+rVV10 single point, 3 runs (8 atoms): from 7 s (25 k-points) to 16 s (196 k-points) on 4 vCPUs (Intel Xeon), summing to 36 s.", "Our DFT code, r²SCAN+rVV10 relaxation (8 atoms, 36 k-points, 5 steps): 17 s on 4 vCPUs (Intel Xeon).", "Our DFT code, r²SCAN+rVV10 single point with band energies, 2 runs (8 atoms, 49 k-points): 14 s (bands at 30 k-points) and 26 s (bands at 49 k-points) on 4 vCPUs (Intel Xeon).", "Our DFT code, r²SCAN+rVV10+SOC single point with band energies, 2 runs (8 atoms, 25 k-points): 8 s (bands at 10 k-points) and 10 s (with a search for the band edges over many further k-points) on 16 vCPUs (Intel Xeon).", "Together these used 12 vCPU-minutes."]}}